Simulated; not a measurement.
{"formula": "BiPd2O4", "space_group": "I4_1/a", "property": "relaxed structure and formation energy", "method": {"name": "r²SCAN", "program": "dft", "known_error": "On oxides and halides in our tests, it missed measured formation enthalpies by 0.07 eV per atom and volumes by 1% on average. Its competing phases and elements may have used any of our builds. Put on one zero, their energies agreed within 0.13 meV per atom in nine of ten, but about one magnetic run in fifty ended in another state."}, "notes": ["A learned potential took the relaxation's first steps, and DFT finished it. No distortion of lower symmetry was looked for, except any that an order of spins or orbitals brings, so the crystal may be unstable against one.", "The values with spin–orbit coupling rest on a further run, with no atom moved. All the others leave it out. In our tests on four compounds of Pb, formation energies lay 0.12 eV per atom below measured enthalpies on average without the coupling, and 0.03 below with it.", "The hull is built from a list of measured and predicted phases of these elements, in the same method. Most of those were relaxed by a learned potential and then loosely by DFT, which in a few left the potential's cell as it was.", "In our tests the cohesive energies of 22 transition metals missed by 0.4 eV per atom on average, and a compound carries its elements' errors in proportion.", "Without spin–orbit coupling, which lowers free atoms of Tl, Pb, Bi and Po, the cohesive energy is too high.", "The states at the Fermi level are averaged over about 0.1 eV."], "values": {"formation_energy_eV_per_atom": -0.861, "energy_above_hull_meV_per_atom": 0, "cohesive_energy_eV_per_atom": 3.98, "band_gap_eV": 0.0, "states_at_fermi_level_per_eV_per_atom": 0.56, "unenhanced_sommerfeld_coefficient_mJ_per_K2_per_mol_of_atoms": 1.31, "density_g_per_cm3": 9.27, "volume_Å3_per_atom": 12.44, "magnetic_order": "none", "formation_energy_with_spin_orbit_eV_per_atom": -0.793, "band_gap_with_spin_orbit_eV": 0.0, "states_at_fermi_level_with_spin_orbit_per_eV_per_atom": 0.49, "dimensions_of_bonding": 3, "is_polar": false, "nearest_neighbours_Å": {"Pd–O": 2.0, "Bi–O": 2.39}, "neighbours": {"Bi": "8 O (4 at 2.39 and 4 at 2.50 Å) [distorted BiO₈ triangular dodecahedron]", "Pd": "4 O (2 at 2.00 and 2 at 2.02 Å) and 2 Pd at 2.94 Å [PdO₄ square, angles 83 to 97°]", "O": "2 Pd at 2.00 and 2.02 Å (109° apart) and 2 Bi at 2.39 and 2.50 Å"}, "shortest_distances_of_other_pairs_Å": {"Bi–Pd": 3.52, "Bi–Bi": 3.87}, "lowest_mixture_of_other_formulas": [{"formula": "BiPd6O8", "space_group": "Fm-3m", "share_of_atoms": 0.521, "formation_energy_eV_per_atom": -0.719, "structure_is_by_analogy": true}, {"formula": "Bi3Pd3O11", "space_group": "Pn-3", "share_of_atoms": 0.263, "formation_energy_eV_per_atom": -0.884, "structure_is_by_analogy": true}, {"formula": "Bi2PdO4", "space_group": "P4/ncc", "share_of_atoms": 0.216, "formation_energy_eV_per_atom": -1.1, "structure_is_from": "the Materials Project"}], "energy_above_that_mixture_meV_per_atom": -16}, "structure": {"origin_choice": 2, "cell": {"a": 5.879, "c": 10.078}, "sites": [["Bi", "4a", 0, 0.25, 0.125], ["Pd", "8d", 0, 0, 0.5], ["O", "16f", 0.156, 0.0508, 0.3244]], "relaxed_in": "r²SCAN", "before_relaxation": {"source": "a calculated one from the Open Quantum Materials Database", "space_group": "I4_1/a", "origin_choice": 2, "cell": {"a": 5.883, "c": 10.1}, "sites": [["Bi", "4a", 0, 0.25, 0.125], ["Pd", "8d", 0, 0, 0.5], ["O", "16f", 0.155, 0.0539, 0.3233]]}}, "notes_on_the_results": {"notes": ["Through its 8 O, Bi shares edges with 4 Bi and 4 Pd, and corners with 8 Pd. Through its 4 O, Pd shares edges with 2 Bi, and corners with 4 Bi and 4 Pd (Pd–O–Pd 109°).", "The formation energy is relative to rhombohedral Bi, fcc Pd (ferromagnetic in r²SCAN, unlike the real metal; the moments lower that metal by about 10 meV per Pd atom) and O₂ molecules.", "Another structure of this formula, one from the Materials Project in space group P-1, lies 1 meV per atom below the crystal, which counts as a tie, and its volume is about 4% larger.", "The relaxed crystal is itself among the listed phases, one from OQMD.", "No lower state came from starting with parallel or opposed spins."]}, "run_times": {"relaxation_and_ground_state": ["The learned potential PET-MAD, first guess at the structure, which DFT may not use (14 atoms): 12 s on 4 vCPUs (AMD EPYC).", "r²SCAN single point, 6 runs (14 atoms): from 8 s (5×5×5 k-mesh, light settings) to 17 s (5×5×5 k-mesh, spin-polarised, light settings) on 4 vCPUs (AMD EPYC), summing to 83 s.", "r²SCAN single point, 6 runs: from 6 s (14 atoms, 5×5×5 k-mesh, spin-polarised, light settings) to 19 s (28 atoms, 64 k-points, spin-polarised, light settings) on 16 vCPUs (AMD EPYC), summing to 72 s.", "r²SCAN relaxation (14 atoms, 245 k-points, 6 steps): 10 s on 16 vCPUs (AMD EPYC).", "r²SCAN single point with band energies (14 atoms, 245 k-points, bands at 168 k-points): 15 s on 16 vCPUs (AMD EPYC).", "r²SCAN single point with density of states (14 atoms, 5×5×5 k-mesh, 10×10×10 k-mesh for the density of states): 11 s on 16 vCPUs (AMD EPYC).", "r²SCAN+SOC single point with density of states (14 atoms, 5×5×5 k-mesh, 10×10×10 k-mesh for the density of states): 26 s on 16 vCPUs (AMD EPYC).", "Together these used 42 vCPU-minutes."]}}